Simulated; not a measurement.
{"formula": "Rb2Sb4S7", "space_group": "P-1", "property": "spin–orbit splittings at the band edges", "method": {"name": "r²SCAN with spin–orbit coupling", "program": "dft", "known_error": "In our tests on 11 semiconductors with no atom heavier than tellurium, r²SCAN's split-off energies were typically 5% under the measured ones (in Carrier and Wei, arXiv:cond-mat/0403409), while its gaps are usually too narrow, and its spin splittings have had only one test against measurement (Sakano et al., arXiv:1205.3005)."}, "notes": ["The bands, and so the gap, were made self-consistent with spin–orbit coupling, with no atom moved.", "The crystal has an inversion, which with time reversal keeps every level twofold, so no band's spins are split.", "Coordinates of k are in the reciprocal axes of the conventional cell.", "The remaining notes are on the crystal's structure and ground state.", "The gap in r²SCAN+rVV10 is typically 20 to 30% too narrow, by our tests."], "caution": "The crystal's structure or ground state is in some doubt; see the notes after the results.", "values": {"r²SCAN_gap_without_the_coupling_eV": 2.26, "r²SCAN_gap_with_the_coupling_eV": 2.22, "valence_top_at": "zone-boundary point k = (0, 0.5, 0.5)", "conduction_bottom_at": "near k = (0.48, 0.31, 0.54)", "valence_spin_splitting_meV": 0, "valence_spin_splitting_coefficient_α_eV_Å": 0, "conduction_spin_splitting_meV": 0, "conduction_spin_splitting_coefficient_α_eV_Å": 0}, "structure": {"cell": {"a": 7.879, "b": 9.524, "c": 11.21, "alpha": 83.46, "beta": 84.52, "gamma": 70.67}, "sites": [["Rb", "2i", 0.1183, 0.216, 0.4504], ["Rb", "2i", 0.2333, 0.7986, 0.8772], ["Sb", "2i", -0.014, 0.3047, 0.7675], ["Sb", "2i", 0.2392, 0.3417, 0.0379], ["Sb", "2i", 0.3553, 0.9157, 0.1713], ["Sb", "2i", 0.4607, 0.4752, 0.662], ["S", "2i", 0.0366, 0.5552, 0.8379], ["S", "2i", 0.0682, 0.9473, 0.2857], ["S", "2i", 0.1372, 0.1546, 0.9482], ["S", "2i", 0.2741, 0.5248, 0.4674], ["S", "2i", 0.3215, 0.6042, 0.1445], ["S", "2i", 0.3879, 0.1554, 0.2121], ["S", "2i", 0.453, 0.2177, 0.6617]], "relaxed_in": "r²SCAN+rVV10", "starting_structure": "a calculated one from the Materials Project"}, "ground_state": {"method": "r²SCAN+rVV10", "program": "dft", "energy_above_hull_meV_per_atom": 14, "magnetic_order": "none"}, "notes_on_the_results": {"notes": ["Without the coupling, neither edge is a threefold level that lies clear of the other bands, so no split-off energy is given.", "The remaining notes are on the crystal's structure and ground state.", "The crystal lies 14 meV per atom above another structure of this formula, one built by analogy with a form of K₂Sb₄S₇, in space group C2/c."]}, "run_times": {"this_property": ["r²SCAN single point (26 atoms, 12 k-points): 17 s on 4 vCPUs (AMD EPYC).", "r²SCAN single point (26 atoms, 60 k-points): 24 s on 16 vCPUs (AMD EPYC).", "r²SCAN single point with band energies, 3 runs (26 atoms, 12 k-points): from 11 s (bands at 15 k-points) to 35 s (bands at 70 k-points) on 16 vCPUs (AMD EPYC), summing to 80 s.", "r²SCAN+SOC single point with band energies (26 atoms, 12 k-points, with a search for the band edges over many further k-points): 39 s on 16 vCPUs (AMD EPYC).", "Together these used 39 vCPU-minutes."]}}